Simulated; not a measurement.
{"formula": "TiNi7", "space_group": "Fm-3m", "property": "magnetic ground state among collinear orders", "method": {"name": "r²SCAN", "program": "dft", "known_error": "On metals of V to Ni other than oxides and halides in our tests, it told rightly whether a magnet has a net moment or is an antiferromagnet in 82 of 96, made strong magnets' net moments 14% too large on average, and gave moments to 13 of 22 that have no magnetic order. Its competing phases and elements may have used any of our builds. Put on one zero, their energies agreed within 0.13 meV per atom in nine of ten, but about one magnetic run in fifty ended in another state."}, "notes": ["The moments are spins alone, and a site's is that within a sphere whose radius is about 0.4 of its atom's shortest bond.", "A label such as Ni1 counts that element's sites, in the structure's order.", "Moments that are too large can reverse the polarisation's sign, as they do in iron.", "In our tests r²SCAN made most magnetic metals' net moments too large, a few by over half. A weak moment can be several times too large, and even a large one may not be real."], "caution": "Some of these results are doubtful; see the notes after them.", "values": {"magnetic_order": "ferromagnetic", "kind_of_order_is_decided_in_this_method": true, "net_moment_μB_per_formula_unit": 3.17, "magnetisation_T": 0.42, "site_moments_μB": {"Ti": -0.14, "Ni1": 1.0, "Ni2": 0.44}, "spin_polarisation_at_fermi_level_percent": -80, "list_of_orders": [{"order": "parallel spins", "energy_meV_per_magnetic_atom": 0}, {"order": "spins opposed in half of the Ni1–Ni2 pairs at 4.32 Å (0.4 to 0.8 μB on only 4/7 of the Ni)", "energy_meV_per_magnetic_atom": 150}, {"order": "spins opposed in 1/3 of the Ni2–Ni2 pairs at 3.53 Å and all of the Ni1–Ni2 pairs at 4.32 Å (0.2 to 0.7 μB on only 3/7 of the Ni)", "energy_meV_per_magnetic_atom": 189}]}, "structure": {"cell": {"a": 7.057}, "sites": [["Ti", "4a", 0, 0, 0], ["Ni", "4b", 0.5, 0.5, 0.5], ["Ni", "24d", 0, 0.25, 0.25]], "relaxed_in": "r²SCAN", "starting_structure": "a calculated one from the Alexandria database"}, "ground_state": {"method": "r²SCAN", "program": "dft", "energy_above_hull_meV_per_atom": 79}, "notes_on_the_results": {"notes": ["By their coarse meshes of k-points, the list's energies can be several meV off.", "The polarisation is averaged over about 0.1 eV, and is negative since it favours the minority spin.", "This is the lowest state found from 11 collinear starts. The list's distances and energies, per magnetic atom, are from rougher runs with fewer k-points, on the structure relaxed from parallel spins. With the two compared states relaxed and with the full k-points, the best other state lies 146 meV per magnetic atom higher. The list leaves out the state without moments, which lies at +208. The atoms that count as magnetic here are 1/7 of the Ni."]}}